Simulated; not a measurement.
{"material": "amorphous Ge₄₁S₂₂Te₁₉Se₁₈", "family": "selector and phase-change alloys", "design": {"base": "Ge", "second": "Te", "second_percent": 19, "third": "S", "third_percent": 22, "fourth": "Se", "fourth_percent": 18}, "nominal_atomic_percent": {"Ge": 41.0, "S": 22.0, "Se": 18.0, "Te": 19.0}, "method": "One cell of this glass, which learned potentials quenched from the melt and DFT then relaxed. One cell's values scatter about the glass's. The melts were cooled under a load, which was chosen to bring six trial glasses near their measured densities. So fast a quench leaves more disorder than a real glass has, and the composition may really crystallise or unmix. VASP then calculated the cells in r²SCAN+rVV10 at one k-point, without spin. A cell counts as relaxed if no force is over 0.15 eV/Å. A learned potential proposes how the ions follow a strain or a field, and directions in which it slides are pinned. That can leave one cell's modulus a fifth too high. The moduli are Voigt's averages, an upper bound. Neighbours are counted within 0.4 Å of the sum of their covalent radii but not across four-membered rings, and their means are over the atoms. The mean bond length averages each kind of bond's median. The formation energy is from the elements' crystals and molecules, whose runs had their own cutoff and k-meshes, with no correction. The electrons' responses are plain r²SCAN's. The spectrum is of independent electrons on a finer mesh, with the empty bands raised by HSE06's shift. Tauc's line is fitted where α is 100,000 to 400,000 per cm. The index is at 1550 nm, from that spectrum alone. The index leaves out the defects' absorption, below the Tauc gap or under 0.25 eV in r²SCAN. A nearly gapless cell's index can be a fifth from the others'.", "check_against_measurements": {"summary": "Against measurements on chalcogenide films and glasses, this method's mean error, and its root-mean-square error in a change, were: density 3% low and 4% (32 cases, and 1 with no value); Young's modulus 14% low and 20% (32 cases); index 7% high and 11% (18 cases); dielectric constant κ 4% high and 24% (8 cases, and 2 with no value); Tauc gap 22% low and 29% (27 cases). Over amorphous materials of all sorts, they were 1% high and 2% for 50 bond lengths, and 1% high and 13% for 53 coordination numbers. Between like materials the Tauc gap did no better than predicting no change. There were too few cases to judge dielectric constant κ. No formation energy or thermal conductivity was compared.", "properties": {"density": {"bar": "met", "least_change_taken_as_resolved": "10%"}, "Young's modulus": {"bar": "missed, with an error in a change of 20%, against a bar of 13% and 44% for predicting no change", "least_change_taken_as_resolved": "22%"}, "refractive index": {"bar": "missed, with an error in a change of 11%, against a bar of 3.5% and 22% for predicting no change", "least_change_taken_as_resolved": "13%"}, "mean bond length": {"bar": "missed, with an error in a change of 2.7% among films, against a bar of 2% and 22% for predicting no change", "least_change_taken_as_resolved": "4%"}, "mean coordination number": {"bar": "missed, with an error in a change of 13% (15% among films), against a bar of 10% and 69% for predicting no change", "least_change_taken_as_resolved": "17%"}}, "failed": {"Tauc gap, between like materials": "an error in a change of 29%, against a bar of 9% and 24% for predicting no change"}}, "atoms_in_the_cell": {"Ge": 41, "S": 22, "Se": 18, "Te": 19}, "density_g_per_cm3": 4.345, "youngs_modulus_gpa": 20.282, "mean_coordination": 2.74, "mean_bond_length_angstrom": 2.453, "formation_energy_ev_per_atom": -0.12, "static_dielectric_constant": 15.638, "refractive_index": 3.099, "tauc_gap_ev": 0.972, "bulk_modulus_gpa": 15.491, "shear_modulus_gpa": 7.912, "electronic_dielectric_constant": 8.683, "hse06_gap_between_levels_at_gamma_ev": 1.141, "failures": [], "structure_from_the_learned_potential": {"cubic_cell_side_angstrom": 14.107, "positions_angstrom": {"Ge": [[0.063, 13.958, 1.036], [9.651, 0.257, 12.105], [10.84, 10.306, 10.137], [0.127, 7.859, 2.831], [8.9, 7.87, 4.295], [10.91, 1.998, 6.132], [0.975, 0.215, 12.823], [0.218, 3.619, 0.028], [11.583, 12.484, 6.629], [5.784, 7.309, 2.972], [13.092, 4.859, 7.754], [6.378, 2.787, 13.598], [1.009, 2.154, 6.361], [8.116, 14.037, 5.092], [10.75, 5.99, 8.036], [1.672, 3.34, 10.976], [2.723, 5.394, 8.3], [8.337, 11.073, 12.227], [12.1, 8.723, 6.018], [7.176, 7.535, 12.776], [10.241, 3.221, 0.213], [6.117, 7.987, 6.347], [13.154, 11.565, 3.801], [11.623, 5.952, 1.802], [1.106, 10.923, 11.624], [1.428, 10.726, 1.183], [9.408, 3.402, 10.529], [5.187, 1.121, 10.02], [11.327, 1.188, 3.608], [4.43, 4.395, 1.664], [3.918, 3.34, 12.23], [6.331, 13.256, 14.089], [6.85, 9.229, 9.488], [4.865, 12.892, 5.083], [13.208, 10.351, 0.539], [0.382, 11.318, 7.671], [7.673, 3.404, 8.736], [6.303, 5.473, 8.851], [3.353, 13.135, 7.557], [5.684, 1.237, 2.759], [7.065, 10.459, 2.41]], "S": [[8.279, 8.501, 6.349], [14.025, 2.1, 12.05], [6.926, 12.237, 5.64], [12.35, 12.063, 8.667], [10.512, 1.048, 14.057], [3.46, 11.445, 6.029], [5.191, 9.137, 7.994], [0.016, 12.883, 11.444], [4.111, 0.599, 6.13], [6.553, 4.438, 1.144], [12.39, 8.882, 1.999], [13.042, 13.471, 5.267], [9.152, 9.406, 2.755], [5.168, 8.821, 4.519], [6.777, 1.45, 8.33], [7.189, 1.134, 1.074], [3.819, 2.419, 2.534], [10.54, 1.478, 10.481], [9.579, 13.691, 3.505], [4.065, 5.913, 3.244], [13.897, 5.707, 2.355], [7.638, 6.193, 3.562]], "Se": [[6.866, 1.931, 4.686], [4.848, 13.122, 2.72], [10.837, 10.659, 5.288], [3.064, 4.929, 13.949], [11.984, 4.664, 13.634], [5.922, 8.596, 0.999], [4.82, 12.871, 9.377], [8.228, 11.819, 0.615], [1.41, 12.664, 2.632], [5.621, 5.664, 6.572], [1.182, 13.569, 8.236], [11.022, 5.086, 10.382], [11.064, 6.914, 4.785], [8.484, 3.968, 12.76], [10.69, 12.269, 12.057], [2.188, 8.616, 1.914], [7.27, 0.054, 11.909], [14.021, 2.002, 1.944]], "Te": [[8.504, 11.134, 9.015], [4.383, 5.892, 10.497], [0.708, 4.834, 5.808], [10.033, 3.621, 2.748], [9.123, 3.911, 6.598], [0.456, 8.815, 5.24], [2.69, 2.576, 8.607], [9.64, 8.745, 12.612], [11.921, 12.504, 1.254], [0.464, 5.495, 9.965], [13.335, 9.258, 12.34], [5.669, 9.588, 11.729], [8.194, 7.008, 9.766], [1.915, 9.918, 9.441], [12.841, 2.192, 7.966], [12.283, 8.306, 8.546], [3.018, 11.19, 13.364], [9.584, 0.007, 7.334], [3.443, 0.75, 13.056]]}}, "structure_relaxed_by_dft": {"cubic_cell_side_angstrom": 14.223, "positions_angstrom": {"Ge": [[0.003, 14.016, 1.039], [9.764, 0.222, 12.224], [10.801, 10.285, 10.423], [0.161, 7.908, 2.889], [8.97, 7.989, 4.319], [10.978, 1.997, 6.296], [0.947, 0.143, 12.942], [0.334, 3.428, 14.171], [11.64, 12.592, 6.661], [5.844, 7.38, 3.044], [13.191, 4.799, 7.7], [6.527, 2.89, 13.7], [0.939, 2.018, 6.427], [8.196, 14.186, 5.147], [10.858, 5.995, 8.009], [1.617, 3.252, 11.13], [2.702, 5.253, 8.294], [8.328, 11.266, 12.403], [12.173, 8.769, 6.006], [7.161, 7.605, 12.861], [10.522, 3.188, 0.148], [6.25, 8.094, 6.441], [13.302, 11.681, 3.901], [11.776, 6.07, 1.556], [1.094, 11.006, 11.735], [1.457, 10.849, 1.244], [9.517, 3.399, 10.606], [5.136, 1.088, 10.1], [11.46, 1.182, 3.813], [4.535, 4.527, 1.614], [3.9, 3.617, 12.324], [6.384, 13.438, 0.026], [6.893, 9.317, 9.662], [4.938, 13.05, 5.094], [13.345, 10.434, 0.638], [0.31, 11.294, 7.678], [7.704, 3.398, 8.875], [6.389, 5.533, 8.985], [3.372, 13.203, 7.568], [5.784, 1.326, 2.774], [7.06, 10.557, 2.498]], "S": [[8.397, 8.676, 6.386], [14.021, 1.99, 12.18], [7.006, 12.364, 5.631], [12.454, 12.099, 8.653], [10.713, 0.988, 14.152], [3.566, 11.545, 5.999], [5.289, 9.22, 8.094], [0.105, 12.992, 11.407], [4.214, 0.604, 6.233], [6.666, 4.581, 1.102], [12.556, 9.065, 2.206], [12.994, 13.712, 5.23], [9.183, 9.517, 2.76], [5.213, 8.869, 4.62], [6.768, 1.455, 8.434], [7.291, 1.23, 1.088], [3.927, 2.497, 2.391], [10.639, 1.458, 10.587], [9.663, 13.884, 3.551], [4.156, 5.942, 3.294], [14.022, 5.819, 2.251], [7.706, 6.279, 3.652]], "Se": [[6.955, 1.984, 4.75], [4.879, 13.332, 2.734], [10.982, 10.779, 5.231], [3.156, 5.222, 14.082], [12.302, 4.6, 13.654], [5.953, 8.641, 1.057], [4.733, 12.941, 9.476], [8.233, 11.929, 0.717], [1.423, 12.835, 2.642], [5.846, 5.75, 6.669], [1.145, 13.575, 8.127], [11.176, 5.043, 10.332], [11.129, 6.992, 4.727], [8.745, 4.027, 12.891], [10.769, 12.323, 12.259], [2.226, 8.752, 2.008], [7.401, 0.138, 12.06], [14.024, 1.948, 1.915]], "Te": [[8.559, 11.209, 9.159], [4.296, 5.999, 10.424], [0.635, 4.655, 5.717], [10.245, 3.836, 2.609], [9.12, 3.865, 6.677], [0.462, 8.746, 5.337], [2.655, 2.442, 8.789], [9.648, 8.879, 12.747], [11.997, 12.532, 1.455], [0.463, 5.413, 9.96], [13.431, 9.371, 12.542], [5.615, 9.658, 11.871], [8.269, 7.103, 9.937], [1.788, 9.939, 9.529], [12.945, 2.131, 8.107], [12.254, 8.377, 8.544], [2.996, 11.4, 13.503], [9.631, 14.204, 7.408], [3.354, 0.927, 13.054]]}}, "run_times": ["melt and quench on a learned NEP in LAMMPS, and an anneal on PET-MAD-S 1.6, 6 runs (100 atoms): 978 to 1,105 s each on 4 vCPUs (AMD EPYC).", "r²SCAN+rVV10 relaxation in VASP, 6 runs (100 atoms): 459 to 1,159 s each on 16 vCPUs (AMD EPYC).", "r²SCAN response to a field in VASP, 4 runs (100 atoms): 1,639 to 3,666 s each on 16 vCPUs (AMD EPYC, Intel Xeon).", "r²SCAN+rVV10 force constants in VASP, 4 runs (100 atoms): 512 to 588 s each on 16 vCPUs (Intel Xeon).", "r²SCAN+rVV10 elastic constants in VASP, 6 runs (100 atoms): 973 to 1,405 s each on 16 vCPUs (AMD EPYC).", "HSE06 levels in VASP, 4 runs (100 atoms): 143 to 202 s each on 16 vCPUs (AMD EPYC, Intel Xeon).", "r²SCAN optical spectrum in VASP, 4 runs (100 atoms): 581 to 1,052 s each on 16 vCPUs (AMD EPYC)."]}